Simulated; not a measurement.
{"series": "recombinative desorption, as the crystal changes (reaction: Cl* + H* → HCl(g); face: (11-20); cover of the other sites: none; site: two bonded surface atoms)", "what_changes": "the crystal", "about": "These values are gathered from the members' own records, and the series may have further members that aren't given here. A pair of members is compared in the methods that have both. The methods disagree on it if two put it in opposite orders, each by more than any stated margin, and it's otherwise too close to tell if one is within that margin. Signs are counted likewise. A percentage is null where the mean size is within the margin. Agreement between methods doesn't show that they're right.", "quantities": [{"quantity": "the reaction energy, in eV", "methods_and_checks": ["Plane-wave PAW DFT on slabs in the DFT code, with no zero-point terms. A learned potential proposed the structures, r²SCAN+rVV10 converged them, and any other method is a single point on those. This sort of step missed our check against measurements. Against 6 measured barriers to the desorption of H₂ from Si, Ge and diamond, and of HCl and HBr from Ge, with zero-point terms added and the lowest of our mechanisms for each, r²SCAN+rVV10 was off by 0.33 eV on average (15% of their mean size), and too high in 4. On the same structures the error was 0.34 eV (15%) in HSE06-D3(BJ), 0.43 eV (19%) in rev-vdW-DF2, 0.49 eV (21%) in RPBE. Of 8 differences over 0.3 eV between those cases, r²SCAN+rVV10 had the right sign in 8, and was off by 0.63 eV (39%) on average. Most of the references rest on desorption peaks with an assumed prefactor, and are uncertain by about 15%. The largest misses, on diamond, are each for one mechanism. RPBE has no dispersion term, so can put a state that dispersion binds, as it does a large adsorbed molecule, far too high. The methods' agreement is therefore also counted without it."], "members": [{"member": "GaN, at two bonded surface atoms (Ga–Cl and N–H)", "note": "Its own record lists a doubt.", "r²SCAN+rVV10": 2.43, "HSE06-D3(BJ)": 2.49, "rev-vdW-DF2": 2.17, "RPBE": 1.76, "ωB97M-V": 2.45}, {"member": "InN, at two bonded surface atoms (In–Cl and N–H)", "r²SCAN+rVV10": 2.7, "HSE06-D3(BJ)": 2.79, "rev-vdW-DF2": 2.41, "RPBE": 2.07, "ωB97M-V": 2.81}], "agreement": {"margin": 0.03, "all methods but RPBE": {"on_each_member's_sign": {"agree": 2, "disagree": 0}, "on_each_pair's_order": {"agree": 1, "disagree": 0}}, "all methods": {"on_each_member's_sign": {"agree": 2, "disagree": 0}, "on_each_pair's_order": {"agree": 1, "disagree": 0}}, "HSE06-D3(BJ) against r²SCAN+rVV10": {"on_each_member's_sign": {"agree": 2, "disagree": 0}, "on_each_pair's_order": {"agree": 1, "disagree": 0}, "mean_difference": 0.075, "mean_absolute_difference_as_percent_of_the_mean_size": 2.9, "mean_absolute_difference_in_changes_between_members_as_percent_of_their_mean_size": 11.1}, "rev-vdW-DF2 against r²SCAN+rVV10": {"on_each_member's_sign": {"agree": 2, "disagree": 0}, "on_each_pair's_order": {"agree": 1, "disagree": 0}, "mean_difference": -0.275, "mean_absolute_difference_as_percent_of_the_mean_size": 10.7, "mean_absolute_difference_in_changes_between_members_as_percent_of_their_mean_size": 11.1}, "ωB97M-V against r²SCAN+rVV10": {"on_each_member's_sign": {"agree": 2, "disagree": 0}, "on_each_pair's_order": {"agree": 1, "disagree": 0}, "mean_difference": 0.065, "mean_absolute_difference_as_percent_of_the_mean_size": 2.5, "mean_absolute_difference_in_changes_between_members_as_percent_of_their_mean_size": 33.3}, "RPBE against r²SCAN+rVV10": {"on_each_member's_sign": {"agree": 2, "disagree": 0}, "on_each_pair's_order": {"agree": 1, "disagree": 0}, "mean_difference": -0.65, "mean_absolute_difference_as_percent_of_the_mean_size": 25.3, "mean_absolute_difference_in_changes_between_members_as_percent_of_their_mean_size": 14.8}}}]}